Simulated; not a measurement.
{"property": "formation energy and charge levels of a defect in a 2D semiconductor or insulator", "host": "monolayer WSe₂ (2H) under 2% biaxial compression", "formula": "WSe2", "defect": "an adatom of Pt", "symbol": "Pt_ad", "series": ["Adatoms on monolayer WSe₂ under 2% biaxial compression, with what is put in changing", "Pt_ad in monolayer WSe₂, with the biaxial strain changing"], "method": "Plane-wave PAW DFT in our DFT code, on a free-standing monolayer that repeats only in its plane, with no symmetry and no vibrations. r²SCAN+rVV10 made 102 rough relaxations in a cell of 48 sites at one k-point, from different sites, remade bonds, random moves and net spins, and from the lowest neutral shapes among 120 relaxations in a learned potential. The search had no starts from the learned potential PET-MAD. In 3,051 other cases its starts gave a neutral form over 0.1 eV (4% of a typical gap) below the other first starts' in 1.0%, and such a form of another defect in 2.4%. That test covered only neutral states. r²SCAN+rVV10 relaxed the lowest few at each charge in the main cell of 108 sites at Γ, and HSE06, which has no dispersion here, relaxed the lowest few of those, and each charge's shape at the next. r²SCAN+rVV10 also tried HSE06's lowest. rev-vdW-DF2 relaxed only r²SCAN+rVV10's lowest, or failing that HSE06's. Each of these three functionals has its own lattice, which is strained and held. Forces were brought under 0.025 eV/Å. The charges from −2 to +2 were tried. The screened hybrid is a single point on HSE06's structure. It is r²SCAN with a share of exact exchange that follows the sheet's calculated screening, from 7% at short range to 100% at long range. Spin–orbit coupling is only in the values that name it, which are single points with any moment along the normal. Each listed charge's lowest state in the main cell was tested by our DFT code's search for lower electronic states. A charged cell is corrected to a lone defect by our own form of the dielectric-slab correction (after Komsa and others, Phys. Rev. X 4, 031044), with r²SCAN+rVV10's static polarisabilities and the far atoms' potentials.", "lab_check_and_known_error": "This kind missed its lab check for levels, sites and ionisation energies, and passed it for the type of doping. The levels were measured by tunnelling in Mo and W dichalcogenides on substrates, while these sheets are free, and are themselves uncertain by 0.1 to 0.35 eV. With spin–orbit shifts added, HSE06's one-electron levels missed 21 measured depths by 0.30 eV on average (14% of the gap, against a mark of 10%), mostly by being shallower, and ordered 87% of clearly different pairs rightly. Its charge transition levels missed 12 by 0.29 eV (15%), the screened hybrid's by 0.27 (14%), and both ordered only 55% rightly. HSE06 had the measured type of doping in 24 of 26 cases, and the site, shape or spin in 10 of 14, some of them measured on thicker crystals, and two hosts' ionisation energies missed by 3% on average. Before doubtful measurements were set aside those were 25 of 29, 10 of 15 and, for three hosts, 6%. No formation energy was checked against a measurement. In r²SCAN+rVV10, and mostly in Mo and W dichalcogenides, a cell about twice as large moved formation energies and levels by 0.02 eV on average (under 1% of the mean energy or gap), though a shallow carrier's can move by 0.2. In that functional VASP repeated 49 formation energies to 0.02 eV on average (0.7% of their mean size), and 99 levels to under 0.01 eV (0.3% of the gap). In 59 cases from across this kind, a search with three times the starts found an HSE06 state that was over 0.1 eV lower (4% of a typical gap) at 10 of 195 charges, by up to 0.85 eV, though at none in a Mo or W dichalcogenide.", "definitions": "A defect counts as named while its guests stay near their sites and no other atom leaves its own by most of a bond. Other defects of the same atoms, such as swaps, weren't searched in full. Charge transition levels are thermodynamic, between the lowest shapes and spins found at each charge, and include the weakly screened energy of charging a sheet in vacuum. Of the band gaps, only the screened hybrid's and G₀W₀'s have that energy too, so a level just beyond another method's edge (a negative depth) can be inside a free sheet's gap. The screened hybrid's depths can be a few tenths of an eV too large, as its gap is mostly wider than G₀W₀'s and lacks spin–orbit coupling. A substrate or a dielectric would narrow the gap, and make donors and acceptors shallower. A carrier spreads over the cell if its mean weight on the outer half of the atoms is over 60% of that on all. A charge that is only such a carrier isn't counted, and a method that doesn't hold a charge has no value for its levels. A defect that is positive at mid-gap acts as a donor, and one that is negative as an acceptor, while a neutral one may still be a deep trap. There two charges are given where a level lies within 0.1 eV, and a neutral defect's spread carrier counts as given up. The screening length is 2π times the in-plane polarisability. One-electron levels are Kohn–Sham eigenvalues above that method's valence band, aligned by the far atoms with no charge correction. They're among the ten bands on either side of the last filled one, less those that spread over the cell. Without spin or spin–orbit coupling each holds two electrons. HSE06's solid reservoirs have r²SCAN+rVV10's cells, which are scaled to its own minimum unless they hold layers, chains or molecules. In a limit that is rich in one of the host's elements, the monolayer sets the other's, and no further compound is considered. A method in which the monolayer is unstable against its elements has no such limits. Heights count from the bent sheet, and nearest atoms are in Å from the defect's middle, with z along the normal. Moments are Hirshfeld's. A small v is a vacancy.", "notes": ["HSE06 suits metals poorly, so its formation energies that rest on metallic Pt are less sure, though the levels don't rest on that. In HSE06, r²SCAN+rVV10 and rev-vdW-DF2 that metal has a cohesion of about 4.9, 6.1 and 5.9 eV an atom.", "At the charge +2, HSE06 didn't hold a further hole at the defect.", "In HSE06 the level to the charge -2 lies well inside the conduction band, and isn't listed.", "In the screened hybrid the charge +1 is stable over less than 0.15 eV, which is within the method's error."], "host_values": {"lattice_constants_Å": {"HSE06": [3.221], "r²SCAN+rVV10": [3.233], "rev-vdW-DF2": [3.238]}, "bonds_in_HSE06_Å": {"W–Se": [2.51]}, "band_gap_eV": {"HSE06": 2.15, "screened hybrid": 2.67, "r²SCAN+rVV10": 1.77, "rev-vdW-DF2": 1.55, "r²SCAN+rVV10 with spin–orbit coupling": 1.42}, "valence_band_from_the_vacuum_eV": {"HSE06": -5.4, "screened hybrid": -5.7, "r²SCAN+rVV10": -5.26, "rev-vdW-DF2": -5.24, "r²SCAN+rVV10 with spin–orbit coupling": -5.03}, "static_screening_length_in_r²SCAN+rVV10_Å": 43.5, "formation_energy_eV_per_formula_unit": {"HSE06": -1.9, "r²SCAN+rVV10": -1.58, "rev-vdW-DF2": -1.44}}, "formation_energy_when_neutral_eV": {"from fcc Pt": {"HSE06": 3.11, "r²SCAN+rVV10": 3.61, "rev-vdW-DF2": 3.4}}, "energy_released_as_the_free_neutral_atom_joins_the_sheet_eV": {"HSE06": 1.74, "r²SCAN+rVV10": 2.49, "rev-vdW-DF2": 2.5}, "charge_with_the_Fermi_level_at_mid_gap": {"HSE06": "0", "screened hybrid": "0", "r²SCAN+rVV10": "0", "rev-vdW-DF2": "0"}, "charges_stable_within_the_gap": {"HSE06": [0], "screened hybrid": [1, 0, -1]}, "charge_transition_levels": [{"transition": "(+1/0)", "caution": "Some of these results are doubtful; see the notes after them.", "from_the_vacuum_eV": {"HSE06": -5.65, "screened hybrid": -5.64, "r²SCAN+rVV10": -5.55}, "above_the_valence_band_eV": {"HSE06": -0.24, "screened hybrid": 0.06, "r²SCAN+rVV10": -0.28}, "below_the_conduction_band_eV": {"HSE06": 2.39, "screened hybrid": 2.61, "r²SCAN+rVV10": 2.05}, "notes_on_the_results": {"caution": ["The defect overlaps its images, so this value depends on the cell's size. In r²SCAN+rVV10 it moves by -0.12 eV from Γ to the zone's boundary."]}}, {"transition": "(0/-1)", "from_the_vacuum_eV": {"HSE06": -3.25, "screened hybrid": -3.41, "r²SCAN+rVV10": -3.49, "rev-vdW-DF2": -3.64, "r²SCAN+rVV10 with spin–orbit coupling": -3.51}, "above_the_valence_band_eV": {"HSE06": 2.16, "screened hybrid": 2.28, "r²SCAN+rVV10": 1.77, "rev-vdW-DF2": 1.59, "r²SCAN+rVV10 with spin–orbit coupling": 1.51}, "below_the_conduction_band_eV": {"HSE06": -0.01, "screened hybrid": 0.38, "r²SCAN+rVV10": -0.01, "rev-vdW-DF2": -0.05, "r²SCAN+rVV10 with spin–orbit coupling": -0.09}}], "agreement_of_the_methods": "HSE06, r²SCAN+rVV10 and rev-vdW-DF2 agree on the sign of the formation energy from the elements, and span 0.50 eV, or 14% of the largest. HSE06, screened hybrid, r²SCAN+rVV10 and rev-vdW-DF2 agree on its charge at mid-gap. From the vacuum, the 3 functionals' (+1/0) levels span 0.10 eV, or 5% of HSE06's gap. From the vacuum, the 4 functionals' (0/-1) levels span 0.39 eV, or 18% of HSE06's gap.", "states": [{"charge": 1, "method": "HSE06", "net_spin_μB": 1, "structure": "One Pt lies 1.30 Å beyond the sheet's outer plane of atoms, in line with a site of W along the normal, with 3 Se at 2.39 (×2) and 2.44 Å and 1 W at 2.92 Å.", "largest_moments_μB": ["Pt 0.39", "W 0.15", "Se 0.06", "Se 0.05"], "Bader_charges_e": ["Pt -0.03"], "one_electron_levels_in_the_gap_eV": {"HSE06": ["1.59: up, empty, 41% on Pt, 32% on W, 27% on Se", "0.30: down, empty, 39% on W, 31% on Pt, 30% on Se", "1.73: down, empty, 37% on Pt, 34% on W, 29% on Se"]}, "charge_correction_eV": 0.81, "nearest_atoms": ["Pt 0.00 0.00 3.08", "Se -1.77 -1.02 1.83", "Se 1.77 -1.02 1.83", "Se 0.00 2.07 1.79", "W 0.00 0.01 0.16"]}, {"charge": 0, "method": "HSE06", "net_spin_μB": 0, "structure": "One Pt lies 1.26 Å beyond the sheet's outer plane of atoms, in line with a site of W along the normal, with 3 Se at 2.39 Å and 1 W at 2.84 Å.", "Bader_charges_e": ["Pt -0.19"], "one_electron_levels_in_the_gap_eV": {"HSE06": ["1.96: empty, 35% on W, 33% on Se, 32% on Pt"], "r²SCAN+rVV10 with spin–orbit coupling": ["1.23 (×2): empty"]}, "nearest_atoms": ["Pt 0.00 0.00 3.04", "Se 0.00 2.06 1.83", "Se 1.78 -1.03 1.83", "Se -1.78 -1.03 1.83", "W 0.00 0.00 0.20"]}, {"charge": -1, "method": "HSE06", "net_spin_μB": 1, "structure": "One Pt lies 1.43 Å beyond the sheet's outer plane of atoms, in line with a site of W along the normal, with 3 Se at 2.42 Å and 1 W at 3.04 Å.", "largest_moments_μB": ["Pt 0.49", "W 0.16"], "Bader_charges_e": ["Pt -0.40"], "one_electron_levels_in_the_gap_eV": {"HSE06": ["0.23 (×2): up, filled, 36% on W, 35% on Pt, 29% on Se", "1.57: up, filled, 39% on Pt, 33% on W, 28% on Se", "0.17: down, filled, 35% on Pt, 33% on Se, 32% on W", "0.37 (×2): down, filled, 41% on Pt, 31% on W, 28% on Se"], "r²SCAN+rVV10 with spin–orbit coupling": ["0.11: filled", "0.20: filled", "0.26: filled", "0.30: filled", "1.02: filled"]}, "charge_correction_eV": 0.86, "nearest_atoms": ["Pt 0.00 0.00 3.19", "Se 0.00 1.99 1.82", "Se 1.72 -1.00 1.82", "Se -1.72 -1.00 1.82", "W 0.00 0.00 0.15"], "next_states_found": [{"higher_by_eV": {"HSE06": 0.08}, "net_spin_μB": 1, "structure": "One Pt lies 1.80 Å beyond the sheet's outer plane of atoms, in a hollow, with 3 Se at 2.54 Å."}]}], "lowest_neutral_shapes_of_the_search": [{"method": "r²SCAN+rVV10, roughly, in the small cell", "above_the_lowest_eV": 0.0, "net_spin_μB": 0, "structure": "One Pt lies 1.22 Å beyond the sheet's outer plane of atoms, in line with a site of W along the normal, with 3 Se at 2.37 Å and 1 W at 2.82 Å."}, {"method": "r²SCAN+rVV10, roughly, in the small cell", "above_the_lowest_eV": 0.26, "net_spin_μB": 0, "structure": "One Pt lies 2.12 Å beyond the sheet's outer plane of atoms, in line with a site of Se along the normal, with 1 Se at 2.20 Å."}, {"method": "r²SCAN+rVV10, roughly, in the small cell", "above_the_lowest_eV": 0.38, "net_spin_μB": 0, "structure": "One Pt lies 1.75 Å beyond the sheet's outer plane of atoms, bridging two atoms, with 2 Se at 2.38 Å."}, {"method": "r²SCAN+rVV10, roughly, in the small cell", "above_the_lowest_eV": 0.43, "net_spin_μB": 0, "structure": "One Pt lies 1.66 Å beyond the sheet's outer plane of atoms, in a hollow, with 3 Se at 2.46 and 2.50 (×2) Å."}], "run_times": ["r²SCAN+rVV10 single point in our DFT code (48 atoms): 22 s on 4 vCPUs (AMD EPYC).", "r²SCAN+rVV10 rough relaxations of the search, up to eight in turn, in our DFT code, 18 runs (49 atoms): 100 to 2,329 s each on 4 vCPUs (AMD EPYC 9755).", "relaxations with a learned potential, and not DFT (49 atoms): 3 s on one shared H100.", "r²SCAN+rVV10 single point in our DFT code, 6 runs (108 to 109 atoms): 49 to 309 s each on 16 vCPUs (AMD EPYC, AMD EPYC 9755).", "r²SCAN+rVV10 relaxation in our DFT code, 15 runs (109 atoms): 155 to 502 s each on 16 vCPUs (AMD EPYC 9755, Intel Xeon 6975P-C, Intel Xeon Platinum 8259CL).", "HSE06 single point in our DFT code (108 atoms): 206 s on 16 vCPUs (Intel Xeon).", "HSE06 relaxation in our DFT code, 11 runs (109 atoms): 16 to 31 s each on one H100.", "HSE06 search for a lower electronic state in our DFT code, 5 runs (109 atoms): 49 to 63 s each on one H100.", "r²SCAN+rVV10 search for a lower electronic state in our DFT code, 4 runs (109 atoms): 514 to 1,079 s each on 16 vCPUs (AMD EPYC 9755, Intel Xeon 6975P-C).", "screened hybrid single point in our DFT code (108 atoms): 33 s on one H100.", "screened hybrid single point with a search for a lower electronic state in our DFT code, 4 runs (109 atoms): 63 to 181 s each on one H100.", "rev-vdW-DF2 single point in our DFT code (108 atoms): 39 s on 16 vCPUs (Intel Xeon).", "rev-vdW-DF2 relaxation with a search for a lower electronic state in our DFT code, 4 runs (109 atoms): 114 to 391 s each on 16 vCPUs (AMD EPYC 9755).", "r²SCAN+rVV10 spin–orbit single point in our DFT code (108 atoms): 20 s on one H100.", "r²SCAN+rVV10 spin–orbit single point with a search for a lower electronic state in our DFT code, 4 runs (109 atoms): 24 to 62 s each on one H100."]}